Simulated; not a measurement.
{"formula": "BaIn2O4", "space_group": "P2_1/c", "property": "relaxed structure and ground state", "method": {"name": "r²SCAN+D4", "program": "dft", "in_general": "The crystal is relaxed with density functional theory in a plane-wave PAW code, using r²SCAN+D4, with spin. That is r²SCAN, a meta-GGA functional, with the D4 correction for dispersion forces. DFT starts from a learned potential's guess (PET-MAD or PET-OMat) where that lies near the starting structure, and from the starting structure too where the guess goes far. A few collinear magnetic orders are tried wherever a moment survives, and the relaxation keeps the starting symmetry unless such an order lowers it. All this is at 0 K, for perfectly ordered crystals, without zero-point energy, spin–orbit coupling or a Hubbard U. D4 adds an attraction between pairs of atoms, whose strength goes by their elements, their numbers of neighbours and their estimated charges, and a term for triples. For many elements the pairs' strength can change abruptly with the number of neighbours, which put steps of up to 40 meV per atom in the energies of their measured crystals as we scaled the cells. Such steps turned up with Be, Na, Mg, K, Ca, Cr, Mn, Fe, Co, Ni, Rb, Sr, Tc, Ru, Pd, In, Sn, Cs, Ba, Eu, Re, Os, Tl and Pb, though seldom with some of them. Smaller ones, of up to about 7 meV per atom, also turned up with some of the other elements, most often Mo and W."}, "notes": ["The dispersion term of r²SCAN+D4 can change abruptly with an atom's number of neighbours. As we scaled measured crystals' cells, this put steps of up to 8 meV per atom in the energies of some with In, and of up to 10 meV per atom in the energies of some with Ba. We didn't check this crystal or its elements' references for such a step. One could make its cell and energy wrong."], "values": {"volume_Å3_per_atom": 14.7, "density_g_per_cm3": 6.96, "formation_energy_eV_per_atom": -2.198, "band_gap_eV": 1.89, "least_direct_gap_eV": 1.89, "magnetic_order": "none"}, "structure": {"cell": {"a": 10.397, "b": 5.835, "c": 14.439, "beta": 110.01}, "sites": [["Ba", "4e", 0.0803, 0.2437, 0.4383], ["Ba", "4e", 0.2463, 0.7437, 0.3091], ["In", "4e", 0.0822, 0.2434, 0.1864], ["In", "4e", 0.2727, 0.7493, 0.5699], ["In", "4e", 0.3785, 0.2455, 0.6925], ["In", "4e", 0.4446, 0.2459, 0.4458], ["O", "4e", 0.009, 0.0177, 0.2679], ["O", "4e", 0.0914, 0.6943, 0.4462], ["O", "4e", 0.1883, 0.0418, 0.6147], ["O", "4e", 0.2155, 0.507, 0.6543], ["O", "4e", 0.2829, 0.2019, 0.8167], ["O", "4e", 0.3667, 0.5752, 0.98], ["O", "4e", 0.4193, 0.0528, 0.0652], ["O", "4e", 0.462, 0.596, 0.1913]], "relaxed_in": "r²SCAN+D4", "starting_structure": "a calculated one from the Materials Project", "before_relaxation": {"space_group": "P2_1/c", "cell": {"a": 10.577, "b": 5.93, "c": 14.674, "beta": 109.97}, "sites": [["Ba", "4e", 0.0797, 0.2437, 0.4388], ["Ba", "4e", 0.2447, 0.7424, 0.3093], ["In", "4e", 0.0822, 0.2426, 0.1863], ["In", "4e", 0.2733, 0.7492, 0.5704], ["In", "4e", 0.3788, 0.2457, 0.6939], ["In", "4e", 0.4443, 0.2461, 0.4468], ["O", "4e", 0.0093, 0.0172, 0.2682], ["O", "4e", 0.0907, 0.6934, 0.4469], ["O", "4e", 0.1883, 0.0432, 0.6146], ["O", "4e", 0.2167, 0.5073, 0.6556], ["O", "4e", 0.2835, 0.2016, 0.8177], ["O", "4e", 0.3674, 0.5788, 0.9798], ["O", "4e", 0.4186, 0.0523, 0.0652], ["O", "4e", 0.4602, 0.5962, 0.1917]]}}, "notes_on_the_results": {"notes": ["Relaxed BaIn₂O₄: space group P2_1/c, 56 atoms in the primitive cell, 14.70 Å³ per atom, 6.96 g/cm³", "Neighbours: Ba1 has 11 O at 2.63 to 3.39 Å [1 more O at 3.57 Å]. Ba2 has 10 O at 2.58 to 3.51 Å and 4 In at 3.44 to 3.56 Å [1 more O at 3.67 Å]. In1 has 6 O at 2.08 to 2.30 Å [InO₆ octahedron, uneven bonds, angles 79 to 97°]. In2 has 6 O at 2.08 to 2.35 Å [InO₆ octahedron, uneven bonds, angles 78 to 105°]. In3 has 6 O at 2.13 to 2.34 Å. In4 has 6 O (5 at 2.06 to 2.32 and 1 at 2.63 Å). O1 has 2 In at 2.08 Å (164° apart) and 4 Ba (1 at 2.66, 2 at 2.83 and 1 at 3.22 Å). O2 has 2 In at 2.13 and 2.15 Å (163° apart) and 4 Ba at 2.63 to 3.21 Å. O3 and O4 have 3 In at 2.08 to 2.25 Å and 3 Ba (1 at 2.59 to 2.68 and 2 at 3.11 to 3.33 Å). O5 has 3 In (1 at 2.06, 1 at 2.30 and 1 at 2.34 Å) and 3 Ba (1 at 2.62, 1 at 3.19 and 1 at 3.25 Å). O6 has 3 In (2 at 2.13 and 1 at 2.16 Å) and 2 Ba at 2.58 and 3.39 Å. O7 has 4 In at 2.17 to 2.35 Å and 2 Ba at 3.51 and 3.57 Å. O8 has 4 In (3 at 2.13 to 2.32 and 1 at 2.63 Å) and 1 Ba at 3.36 Å. The shortest In–In distance is 3.02 Å and Ba–Ba 4.00 Å.", "Formation energy: −2.198 eV per atom, from bcc Ba (space group Im-3m), fcc In (space group Fm-3m, not its usual form) and O₂ molecules.", "Magnetism: no moments survive from a start with parallel spins.", "Band gap (r²SCAN+D4): 1.89 eV, direct, at Γ."]}, "run_times": {"this_calculation": ["The learned potential PET-MAD, first guess at the structure, which DFT may not use (56 atoms): 16 s on 4 vCPUs (Intel Xeon).", "r²SCAN+D4 single point, 2 runs (56 atoms): 29 s (12 k-points, spin-polarised) and 47 s (48 k-points) on 16 vCPUs.", "r²SCAN+D4 relaxation (56 atoms, 12 k-points, 5 steps): 40 s on 16 vCPUs (AMD EPYC).", "r²SCAN+D4 single point with band energies, 2 runs (56 atoms, 12 k-points): 12 s (bands at 11 k-points) and 72 s (bands at 47 k-points) on 16 vCPUs.", "Together these used 54 vCPU-minutes."]}}